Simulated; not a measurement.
{"formula": "TiMnCoRh", "space_group": "F-43m", "property": "orbital make-up of the electronic states", "method": {"name": "r²SCAN, with Löwdin's projections of the states", "program": "our DFT code", "known_error": "In our tests on 61 crystals, our DFT code and VASP agreed within 0.05 eV on a centre and 1 point on a share nine times in ten, but another choice of orbitals often changes a share by 10 to 60% of itself, and typically moves a centre by 0.1 eV, or by 0.3 for an early metal's d and 0.7 for a metal's p."}, "notes": ["Our DFT code projects the states on free atoms' orbitals, made orthogonal by Löwdin's method, and our own script averages over energy, so counts and shares are approximate.", "A shell's centre is the mean energy of the middle 80% of its filled states, over all its element's atoms, and its marks are the means around their 10% and 90% points. Its count includes its share of the bonds, so a formally empty shell has one too.", "Energies are from the Fermi level, and states are counted down to −12 eV, or −17 for Ti 3d. A shell may have gaps between its marks, so its centre is a mean and needn't be a level. Weight in a distant band can pull a mark far out, and the centre too.", "Densities of states are of both spins, and are converged to about 5%, except beside narrow peaks and in dips. Those at the Fermi level are averaged over about 0.1 eV, so beside a steep edge they take in its tail.", "The rest of the states lies in shells that aren't named, such as most elements' outer s, or in no orbital, as between the atoms. Most metals' empty p shells aren't projected on, so their neighbours' counts and shares take in part of that weight.", "The remaining notes are on the crystal's structure and ground state.", "r²SCAN puts the magnetic metals Cr, Fe and Co too low in energy beside many of their compounds, so one that has been made can seem unstable, most of all where that element is among its competing phases.", "r²SCAN can give a metal moments that are too large, or that the real one lacks, and can choose the wrong order."], "structure": {"cell": {"a": 6.01}, "sites": [["Ti", "4a", 0, 0, 0], ["Mn", "4b", 0.5, 0.5, 0.5], ["Co", "4c", 0.25, 0.25, 0.25], ["Rh", "4d", 0.75, 0.75, 0.75]], "relaxed_in": "r²SCAN", "starting_structure": "a calculated one from the Alexandria database"}, "values": {"filled_shells": {"Ti 3d": {"electrons_per_atom": 2.8, "centre_eV": -2.62, "lower_mark_eV": -4.7, "upper_mark_eV": -0.8}, "Mn 3d": {"electrons_per_atom": 5.6, "centre_eV": -2.83, "lower_mark_eV": -4.6, "upper_mark_eV": -1.2}, "Co 3d": {"electrons_per_atom": 7.8, "centre_eV": -2.26, "lower_mark_eV": -4.1, "upper_mark_eV": -1.2}, "Rh 4d": {"electrons_per_atom": 8.4, "centre_eV": -3.39, "lower_mark_eV": -4.9, "upper_mark_eV": -1.5}}, "states_at_the_fermi_level_per_eV_per_atom": 0.39, "mean_states_per_eV_per_atom_in_ranges_from_the_fermi_level": {"−1.5 to 0 eV": 0.92, "−0.3 to 0 eV": 0.23, "0 to 0.3 eV": 0.45, "0 to 1.5 eV": 0.92}, "shares_at_the_fermi_level_percent": {"Ti 3d": 33, "Rh 4d": 12, "Mn 3d": 11, "Co 3d": 10, "the rest": 34}, "states_at_the_fermi_level_per_eV_per_atom_of_its_element": {"Ti 3d": 0.52, "Mn 3d": 0.17, "Co 3d": 0.16, "Rh 4d": 0.19}}, "ground_state": {"method": "r²SCAN", "program": "our DFT code", "energy_above_hull_meV_per_atom": 30, "magnetic_order": "ferromagnetic"}, "notes_on_the_results": {"notes": ["Within 1.5 eV of the Fermi level the density of states, per eV and atom and averaged over about 0.1 eV, is highest (2.74) at −1.35 eV. It stays above half of that from −2.03 to −1.12 eV, which reaches beyond those 1.5 eV. Within 1.5 eV of the Fermi level it is lowest (0.18) at −0.20 eV."]}, "run_times": {"this_property": ["Our DFT code, r²SCAN single point with density of states (4 atoms, 10×10×10 k-mesh, 19×19×19 k-mesh for the density of states, spin-polarised): 50 s on 4 vCPUs (AMD EPYC)."]}}